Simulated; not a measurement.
{"formula": "Ce2SeCl2F2", "space_group": "R-3m", "property": "band gap", "method": {"name": "HSE06, without phonons or spin–orbit coupling", "program": "dft", "known_error": "We have no test on such magnets, and in our tests on 44 magnetic insulators of 3d metals HSE06 missed the measured gap by 0.7 eV on average."}, "notes": ["Whether the gap is direct is judged in the zone of the magnetic cell, which is 4 times as large as the crystal's primitive cell and folds its bands.", "The remaining notes are on the crystal's structure and ground state.", "r²SCAN leaves the 4f electron of trivalent Ce at the Fermi level, which can make an insulator a metal. A partly filled 4f shell has several states in r²SCAN, and a calculation can end in one that is up to 0.1 eV per atom above the lowest.", "r²SCAN+rVV10 can choose the wrong magnetic order, or give one to a crystal that really has none."], "caution": "The crystal's structure or ground state is in some doubt; see the notes after the results.", "values": {"band_gap_eV": 3.65, "gap_type": "direct", "least_direct_gap_eV": 3.65}, "structure": {"cell": {"a": 4.145, "c": 31.083}, "sites": [["Ce", "6c", 0, 0, 0.2671], ["Se", "3a", 0, 0, 0], ["Cl", "6c", 0, 0, 0.1219], ["F", "6c", 0, 0, 0.4]], "relaxed_in": "r²SCAN+rVV10", "starting_structure": "a calculated one, made by putting other elements into a structure from the Materials Project or the Crystallography Open Database and relaxing it with the learned potential PET-OMat"}, "ground_state": {"method": "r²SCAN+rVV10", "program": "dft", "energy_above_hull_meV_per_atom": 20, "band_gap_eV": 0.98, "magnetic_order": "antiferromagnetic", "kind_of_order_is_decided_in_this_method": false}, "notes_on_the_results": {"notes": ["The remaining notes are on the crystal's structure and ground state.", "The magnetic order is undecided, since the states that were compared may fill their orbitals differently."]}, "run_times": {"this_property": ["HSE06 single point with band energies, with its SCF unconverged, 2 runs (28 atoms, 12 k-points, bands at 7 k-points, spin-polarised): 3.6 to 4.8 min each on 16 vCPUs.", "PBEsol+U single point, 2 runs (28 atoms, 4 k-points, spin-polarised): 27 to 94 s each on 4 vCPUs (Intel Xeon).", "PBEsol+U single point (28 atoms, 4 k-points, spin-polarised): 72 s on 16 vCPUs (AMD EPYC).", "PBEsol+U search for the lowest filling of the orbitals (28 atoms, 4 k-points, spin-polarised, light settings): 1.9 min on 4 vCPUs (Intel Xeon).", "HSE06 single point with band energies (28 atoms, 12 k-points, bands at 7 k-points, spin-polarised): 10 min on 32 vCPUs (Intel Xeon).", "Together these used 8.3 vCPU-hours."]}}